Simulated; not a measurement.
{"formula": "Ti3Pt4Sb4", "space_group": "I-42m", "property": "electric field gradients and quadrupole couplings", "method": {"name": "r²SCAN", "program": "dft", "known_error": "In our tests on 74 crystals, 83 quadrupole couplings of various elements lay typically 10% from the measured ones, and within 25% four times in five, though small ones can be far off."}, "notes": ["The gradients are for atoms at rest. Vzz is the tensor's principal value of largest size. A coupling is the size of eQVzz/h, for the isotope's tabulated quadrupole moment Q (Stone, IAEA, INDC(NDS)-0833, 2021). A site's number counts its element's sites in the structure's order.", "Spin–orbit coupling is left out, which can move the gradients at and beside Pt and Sb. In our tests it moved some heavy elements' by next to nothing, and Bi's in Bi₂Se₃ by over half."], "caution": "The crystal's structure or ground state is in some doubt; see the notes after the results.", "structure": {"cell": {"a": 6.207, "c": 12.18}, "sites": [["Ti", "2a", 0, 0, 0], ["Ti", "4d", 0, 0.5, 0.25], ["Pt", "8i", 0.2319, 0.2319, 0.1309], ["Sb", "4c", 0, 0.5, 0], ["Sb", "4e", 0, 0, 0.2684]], "relaxed_in": "r²SCAN", "starting_structure": "a calculated one from the Open Quantum Materials Database"}, "values": {"sites": {"Ti1": {"Vzz_1e21_V_per_m2": -1.51, "asymmetry": 0.0, "isotope": "49Ti", "quadrupole_coupling_size_MHz": 9.04, "highest_NQR_line_MHz": 1.94}, "Ti2": {"Vzz_1e21_V_per_m2": 0.35, "asymmetry": 0.0, "isotope": "49Ti", "quadrupole_coupling_size_MHz": 2.07, "highest_NQR_line_MHz": 0.444}, "Pt": {"Vzz_1e21_V_per_m2": null}, "Sb1": {"Vzz_1e21_V_per_m2": 3.01, "asymmetry": 0.31, "Vzz_axis": "at right angles to c", "isotope": "121Sb", "quadrupole_coupling_size_MHz": 39.5, "highest_NQR_line_MHz": 11.6}, "Sb2": {"Vzz_1e21_V_per_m2": -8.89, "asymmetry": 0.08, "Vzz_axis": "at right angles to c", "isotope": "121Sb", "quadrupole_coupling_size_MHz": 117, "highest_NQR_line_MHz": 35.0}}}, "ground_state": {"method": "r²SCAN", "program": "dft", "energy_above_hull_meV_per_atom": 0, "magnetic_order": "none"}, "notes_on_the_results": {"notes": ["In 10²¹ V/m², Vzz comes out as −1.93 (asymmetry 0.59) at Pt. That isn't given as a value, since it's what is left of large parts that cancel, on which our codes have disagreed.", "By Löwdin's projections, Sb1's p orbital along the axis of Vzz holds 1.22 electrons, and the two across it 1.25 each on average; Sb2's p orbital along the axis of Vzz holds 1.28 electrons, and the two across it 1.18 each on average. These counts move charge from anions to cations, so they compare only between sites with like neighbours, and to about 0.03 electron. In our tests an imbalance of under 0.2 electron followed the gradient poorly.", "The remaining notes are on the crystal's structure and ground state.", "Without spin–orbit coupling, a narrow gap in r²SCAN of a compound of Sb, Te, Hg or Tl can be too wide as well as too narrow."]}, "run_times": {"this_property": ["r²SCAN single point with electric field gradients (11 atoms, 200 k-points): 22 s on 4 vCPUs (AMD EPYC).", "r²SCAN single point (11 atoms, 200 k-points): 33 s on 4 vCPUs (AMD EPYC).", "Together these used 3.7 vCPU-minutes."]}}